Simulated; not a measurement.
{"formula": "Na2TmSbS4", "space_group": "P2/m", "property": "refractive index and optical absorption", "method": {"name": "r²SCAN by independent particles, moved to HSE06's gap, without excitons, local fields, phonons or spin–orbit coupling", "program": "our DFT code", "known_error": "We have no test with 4f electrons held in the core, and in our tests on 54 other crystals with direct gaps over 1.2 eV, it missed the refractive index measured below the gap by 3% on average."}, "notes": ["If p, d or f levels of Sb form a band edge, spin–orbit coupling mixes them, which can shrink the spread between polarisations. The 4f electrons of Tm are held in the core, so every transition from or to them is missing, and the real crystal can absorb light below these onsets.", "Spin–orbit coupling, which is left out, narrows the band gap by an estimated 0.05 eV, but hardly changes the least direct one.", "The onsets share the error of HSE06's gap. In our tests on six semiconductors with 4f electrons in the core, HSE06's gap was narrower than the measured one, mostly an edge of absorption, by 0.35 eV on average and by up to 0.6.", "Coordinates of k are in the reciprocal axes of the conventional cell.", "The remaining notes are on the crystal's structure and ground state.", "Tm is calculated as trivalent, with its 4f electrons held in the core, so their moment and levels are left out. Its PAW file is pslibrary's, regenerated with an added f projector that was set by agreement with VASP.", "Tm's empty 4f level may really lie below the conduction band, and narrow the gap.", "The gap in r²SCAN is typically 20 to 30% too narrow, by our tests.", "The ground state's values with spin–orbit coupling are our DFT code's without it, plus the changes that VASP finds in r²SCAN, since our DFT code can't add it with our PAW files that hold 4f electrons in the core."], "structure": {"cell": {"a": 6.873, "b": 3.935, "c": 6.996, "beta": 108.88}, "sites": [["Na", "1a", 0, 0, 0], ["Na", "1e", 0.5, 0.5, 0], ["Tm", "1f", 0, 0.5, 0.5], ["Sb", "1g", 0.5, 0, 0.5], ["S", "2m", 0.238, 0, 0.7255], ["S", "2n", 0.251, 0.5, 0.2705]], "relaxed_in": "r²SCAN", "starting_structure": "a calculated one from the Alexandria database"}, "values": {"refractive_index_at_long_wavelengths": 2.64, "electronic_permittivity": 6.96, "refractive_index_at_589_nm": 2.93, "refractive_index_at_589_nm_by_polarisation": {"nearly perpendicular to the ab plane": 2.66, "along b": 3.02, "at 5° from a": 3.08}, "birefringence_at_long_wavelengths": 0.268, "birefringence_at_589_nm": 0.415, "abbe_number": null, "onset_of_direct_absorption_at_1_per_μm_eV": 2.37, "onset_above_band_gap_eV": 0.25, "onset_of_direct_absorption_at_10_per_μm_eV": 3.03, "direct_absorption_at_589_nm_per_μm": 0, "efficiency_of_an_ideal_solar_cell_0.5_μm_thick_by_direct_absorption_percent": 12.8}, "ground_state": {"method": "r²SCAN", "program": "our DFT code", "energy_above_hull_meV_per_atom": 29, "magnetic_order_without_4f_moments": "none"}, "repeats": [{"of": "an absorption spectrum", "report": ["Where the record gives no value, any figure that this repeat has for it isn't a value either.", "Optical spectrum by independent particles, in VASP with r²SCAN, on the structure that r²SCAN relaxed in our DFT code, without excitons, local fields, phonons or spin–orbit coupling. It takes from our DFT code what the highest bands add to ε₁. VASP's own direct gap at our DFT code's k-point is 1.95 eV, against 1.95 in our DFT code. VASP's spectrum is moved to the first run's gaps in HSE06, which weren't repeated here. VASP's usual k-meshes left some of the spectrum's values unsettled, so they are all from a denser run.", "It gives: Kane energy of the transition across the least direct gap, 1.48 eV; photon energy at which absorption reaches 1 per μm, 2.46 eV; height of the onset of absorption above the band gap, 0.34 eV; absorption coefficient at 589 nm, 0.00 per μm; spread of the onset of absorption between polarisations, 0.49 eV; refractive index at 589 nm, 2.91; birefringence at 589 nm, 0.391; electronic permittivity by independent particles, 6.94; long-wave birefringence by independent particles, 0.262; limiting solar efficiency of a film 500 nm thick, 11.0%.", "The f projector that our DFT code uses for Tm was set by agreement with VASP, so the two codes aren't wholly independent here."]}], "notes_on_the_results": {"notes": ["Every transition is moved up by 0.33 eV, which makes the least direct gap 2.28 eV, as in HSE06. The band gap in HSE06 is 2.12 eV, and without phonons nothing is absorbed between the two.", "The transition across r²SCAN's least direct gap, at the zone-boundary point k = (0.5, 0, 0), is allowed: its Kane energy 2|p|²/m is 1.49 eV, as a mean over polarisations.", "Some polarisation reaches 1 per μm at 2.29 eV, and at 2.96 eV all of them do, a spread of 0.67 eV. The first polarisation lies nearly perpendicular to the bc plane and the last along b, 90° apart.", "Up to 9 eV, the mean ε₂, smoothed by 0.1 eV, has peaks of 9.0 at 3.5 eV, 11 at 4.1 eV, 10 at 5.2 eV and 5.4 at 7.6 eV.", "The mean index rises by 0.2919 from 656 to 486 nm, for an Abbe number of 6.6, which doesn't count, since the crystal absorbs at or near those wavelengths.", "Sunlight (AM1.5G) offers 12.1 mA/cm² above the band gap of 2.12 eV, of which a film 500 nm thick on a mirror, with no reflection at its front, absorbs 7.7 by direct transitions. With only the radiative loss of a perfect absorber with that gap, a film's efficiency would be 12.8%."]}, "run_times": {"this_property": ["Our DFT code, HSE06 single point with band energies (8 atoms, 54 k-points, bands at 9 k-points): 78 s on 16 vCPUs (Intel Xeon).", "Our DFT code, r²SCAN single point with independent-particle optics (8 atoms, 96 k-points, 24-point k-mesh for the optics, 73 bands, k·p interpolation between the k-points): 32 s on 4 vCPUs (Intel Xeon).", "Our DFT code, r²SCAN single point with independent-particle optics (8 atoms, 96 k-points, 1 k-point for the optics, 19 empty bands): 13 s on 4 vCPUs (Intel Xeon).", "Together these used 24 vCPU-minutes."]}}